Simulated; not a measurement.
{"formula": "PtIn6Ga2O8", "space_group": "Fm-3m", "property": "elastic stiffness", "method": {"name": "r²SCAN, from the stresses under strains of about 1% with the atoms relaxed, at 0 K", "program": "dft", "known_error": "In our tests of r²SCAN on semiconductors and insulators without moments, the bulk modulus was typically 6% from the measured one (167 crystals), and the shear modulus 4%, mostly too high (57)."}, "notes": ["The constants are the independent ones, in Voigt's notation.", "The first three moduli are a polycrystal's, as Hill's means of Reuss's and Voigt's bounds, and they give the sound speeds and the Debye temperature. The hydrostatic bulk modulus is a single crystal's, in the limit of zero pressure. The minimum conductivity is Cahill's estimate of what vibrations alone would carry in the same solid fully disordered, at high temperature, and isn't the crystal's.", "An elastically stable crystal can still have unstable vibrations.", "The values leave out spin–orbit coupling.", "The remaining notes are on the crystal's structure and ground state.", "The gap of an oxide of Zn, Cd, In or tetravalent Sn in r²SCAN is often half the real one.", "With spin–orbit coupling a gap in r²SCAN is usually too narrow, so it needn't be nearer the real one than the gap without."], "values": {"bulk_modulus_GPa": 144, "shear_modulus_GPa": 59.4, "young_modulus_GPa": 157, "poisson_ratio": 0.32, "elastically_stable": true, "elastic_constants_GPa": {"C11": 262, "C12": 85.3, "C44": 45.3}, "density_g_per_cm3": 7.58, "hydrostatic_bulk_modulus_GPa": 144, "bulk_modulus_bounds_GPa": [144, 144], "shear_modulus_bounds_GPa": [56.3, 62.6], "universal_anisotropy_index": 0.56, "bulk_over_shear_modulus": 2.43, "young_moduli_along_x_y_z_GPa": [220, 220, 220], "linear_compressibilities_along_x_y_z_per_TPa": [2.31, 2.31, 2.31], "longitudinal_sound_speed_km_per_s": 5.43, "transverse_sound_speed_km_per_s": 2.8, "mean_sound_speed_km_per_s": 3.14, "debye_temperature_K": 380, "minimum_lattice_thermal_conductivity_W_per_m_K": 1.0}, "structure": {"cell": {"a": 10.029}, "sites": [["Pt", "4a", 0, 0, 0], ["In", "24e", 0.2536, 0, 0], ["Ga", "8c", 0.25, 0.25, 0.25], ["O", "32f", 0.3587, 0.3587, 0.3587]], "relaxed_in": "r²SCAN", "starting_structure": "a calculated one from the Materials Project"}, "ground_state": {"method": "r²SCAN", "program": "dft", "energy_above_hull_meV_per_atom": 0, "magnetic_order": "none"}, "run_times": {"this_property": ["r²SCAN relaxation in a fixed cell for the elastic constants, 2 runs (17 atoms, 6×6×6 k-mesh, 6 steps): 66 to 73 s each on 16 vCPUs (Intel Xeon)."]}}